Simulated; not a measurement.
{"formula": "ZnSnSb2", "space_group": "I-42d", "property": "piezoelectric response", "method": {"name": "r²SCAN+rVV10, from the Berry phases and stresses of strained cells, the Born charges and the vibrations at Γ, at 0 K, with the response to a field in r²SCAN", "program": "dft", "known_error": "In our tests of r²SCAN on three crystals like wurtzite, d₃₃ was 2 to 20% from the measured one, and a soft crystal's coefficients, or those whose electrons' and atoms' parts largely cancel, can be much further off."}, "notes": ["The coefficients are the independent ones of one domain, in Voigt's notation, with x along a and y in the plane of a and b. e is for a held strain, and d for a free crystal.", "The values leave out spin–orbit coupling.", "The remaining notes are on the crystal's structure and ground state.", "With spin–orbit coupling a gap in r²SCAN+rVV10 is usually too narrow, so it needn't be nearer the real one than the gap without."], "caution": "Some of these results are doubtful; see the notes after them.", "structure": {"cell": {"a": 6.28, "c": 12.601}, "sites": [["Zn", "4a", 0, 0, 0], ["Sn", "4b", 0, 0, 0.5], ["Sb", "8d", 0.2233, 0.25, 0.125]], "relaxed_in": "r²SCAN+rVV10", "starting_structure": "a calculated one from the Materials Project"}, "values": {"largest_longitudinal_e_C_per_m2": null, "largest_longitudinal_d_pC_per_N": null, "largest_shear_d_pC_per_N": null, "size_of_hydrostatic_d_pC_per_N": null, "largest_longitudinal_g_mV_m_per_N": null, "largest_thickness_coupling_k2_percent": null, "largest_shear_thickness_coupling_k2_percent": null, "largest_clamped_film_e31f_C_per_m2": null, "largest_harvesting_figure_GPa": null, "e_C_per_m2": null, "d_pC_per_N": null}, "ground_state": {"method": "r²SCAN+rVV10", "program": "dft", "energy_above_hull_meV_per_atom": 0, "magnetic_order": "none"}, "notes_on_the_results": {"notes": ["The numbers that follow are only as calculated, and are too unsure to count as results. In r²SCAN+rVV10 the least direct gap is only 0.25 eV, which is too small for us to rely on the response to a field.", "Piezoelectric stress coefficients, with x along a and y in the plane of a and b: e₁₄ = −0.07 and e₃₆ = −0.07 C/m². Strain coefficients, for a free crystal, as calculated but too unsure to count: d₁₄ = −2.1 and d₃₆ = −1.9 pC/N.", "Elastic constants, with the atoms free and no field: C₁₁ = 74.2, C₁₂ = 38.7, C₁₃ = 37.8, C₃₃ = 75.3, C₄₄ = 35.3 and C₆₆ = 35.9 GPa.", "The longitudinal e is largest in size along (x, y, z) = (0.58, 0.58, 0.58), at −0.08 C/m². Of that, −0.56 comes from the electrons with the atoms held, and +0.48 from the atoms' shifts, to which the vibration at 196 cm⁻¹ (42% Sb, 42% Zn and 16% Sn, by kinetic energy) gives +0.28.", "A plate's most nearly longitudinal thickness vibration has a coupling k² of under 0.1%, however the plate is cut. A shear thickness vibration's k² is up to 0.1%, with the normal along the lattice's [110].", "In a film that its substrate holds in the plane, the transverse coefficient e₃₁,f, which is the charge on its faces for a stretch in the plane, is up to 0.07 C/m² in size, with the film's normal along a. The harvesting figure e₃₁,f²/ε is under 0.1 GPa.", "In size, the largest longitudinal d is 1.2 pC/N, along (x, y, z) = (0.58, 0.58, 0.58). The largest voltage coefficient g of a plate with electrodes on its faces, which is d over the free crystal's permittivity, both along its normal, is 7.0 mV m/N, along (x, y, z) = (0.58, 0.58, 0.58). The largest shear coefficient of any cut is 2.1 pC/N in size, with the field along a, and the shear in the plane normal to the field. The crystal isn't polar, so an equal pressure on all sides gives no polarisation.", "No total e here reaches 0.1 C/m², and two programs' values can differ by 0.02 C/m², so e and the figures that follow from it are rough.", "The remaining notes are on the crystal's structure and ground state.", "In r²SCAN+rVV10, a gap as narrow as this crystal's is often half the real one, or less."]}, "run_times": {"this_property": ["r²SCAN+rVV10 finite-difference Γ-point phonons with their ground state (8 atoms, 147 k-points): 2.4 min on 16 vCPUs (AMD EPYC).", "r²SCAN DFPT permittivity and Born charges with their ground state (8 atoms, 147 k-points, 3,072-point k-mesh for the field's response in a reduced basis): 29 min on 32 vCPUs (AMD EPYC).", "r²SCAN+rVV10 single point with Berry-phase polarisation (8 atoms, 8×8×8 k-mesh): 2.2 min on 4 vCPUs (AMD EPYC).", "r²SCAN+rVV10 single point with Berry-phase polarisation, 4 runs (8 atoms, 8×8×8 k-mesh): 46 s to 2.1 min each on 16 vCPUs, summing to 5.7 min.", "Together these used 18 vCPU-hours."]}}